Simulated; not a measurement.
{"formula": "CeScS3", "space_group": "Pnma", "property": "electronic permittivity and Born charges", "method": {"name": "HSE06 perturbation theory, with the ions held, on the structure from r²SCAN, in its magnetic order", "program": "dft", "known_error": "In our tests of HSE06 on 15 magnetic insulators, beside four in which it gave no value or didn't finish, the electronic permittivity was typically 6% from the measured one, and no crystal's mean error was much over 10%, except in two compounds of Eu, whose values were 20 and 51% too high."}, "notes": ["The indices and the reflectance, at normal incidence, hold well below the gap and above the vibrations, and the polarisability is by Clausius and Mossotti's relation. A single permittivity is a mean over directions, and the single index and the reflectance follow from the mean electronic permittivity. The principal indices are listed lowest first, and the birefringence is their spread.", "Tensors have x along a and y in the plane of a and b, and a Born tensor is that of the atom at its site's listed position, with a row for each direction of the field. An element's sites are numbered in the structure's order.", "The structure's stability wasn't tested in HSE06.", "The remaining notes are on the crystal's structure and ground state.", "r²SCAN leaves the 4f electron of trivalent Ce at the Fermi level, which can make an insulator a metal. A partly filled 4f shell has several states in r²SCAN, and a calculation can end in one that is up to 0.1 eV per atom above the lowest.", "r²SCAN can choose the wrong magnetic order, or give one to a crystal that really has none."], "caution": "Some of these results are doubtful; see the notes after them.", "values": {"electronic_permittivity": 6.78, "refractive_index": 2.6, "principal_refractive_indices": [2.57, 2.597, 2.644], "birefringence": 0.074, "reflectance_below_the_gap": 0.198, "electronic_polarisability_Å3_per_formula_unit": 17.7, "electronic_permittivity_tensor": [[6.99, 0, 0], [0, 6.74, 0], [0, 0, 6.61]], "born_charges_e": [{"site": "Ce", "mean": 4.13, "tensor": [[4.38, 0, 0], [0, 3.88, 0], [0.24, 0, 4.13]]}, {"site": "Sc", "mean": 4.11, "tensor": [[4.37, -0.22, -0.02], [-0.04, 4.11, -0.09], [0.43, 0.28, 3.85]]}, {"site": "S1", "mean": -2.77, "tensor": [[-2.24, 0, -0.71], [0, -3.43, 0], [-0.54, 0, -2.63]]}, {"site": "S2", "mean": -2.74, "tensor": [[-3.26, 0.18, 0.58], [0.2, -2.28, -0.2], [0.49, -0.23, -2.68]]}]}, "structure": {"cell": {"a": 7.184, "b": 9.58, "c": 6.533}, "sites": [["Ce", "4c", 0.0964, 0.25, 0.4659], ["Sc", "4a", 0, 0, 0], ["S", "4c", 0.4636, 0.25, 0.6245], ["S", "8d", 0.188, 0.5605, 0.6796]], "relaxed_in": "r²SCAN", "starting_structure": "a calculated one from the Materials Project"}, "ground_state": {"method": "r²SCAN", "program": "dft", "energy_above_hull_meV_per_atom": 0, "magnetic_order": "antiferromagnetic", "kind_of_order_is_decided_in_this_method": false}, "notes_on_the_results": {"notes": ["The field's k-mesh was a little too coarse. So HSE06's response is corrected by half of the change that PBEsol+U shows from that mesh to a converged one, since HSE06's electronic permittivity changed by about that share in our tests. Uncorrected, the mean electronic permittivity is 6.72.", "Where the gap without exact exchange is narrow or closed, as it is here, HSE06's electronic permittivity can be far off.", "The remaining notes are on the crystal's structure and ground state.", "The magnetic order is undecided, since the lowest states are too close to rank with confidence.", "The gap depends on the order: in r²SCAN and on the same k-points, another state, with a net moment of 0.5 μB per formula unit, has a gap that is 0.12 eV narrower.", "Beside the open 4f shell of trivalent Ce, the gap in r²SCAN usually opens at the 4f levels, and one of this size was typically a third of HSE06's in our tests."]}, "run_times": {"this_property": ["HSE06 single point (20 atoms, 24 k-points, spin-polarised): 17 min on 16 vCPUs (Intel Xeon).", "HSE06 DFPT permittivity and Born charges with their ground state (20 atoms, 24 k-points, spin-polarised): 2.1 h on 32 vCPUs (Intel Xeon).", "PBEsol+U single point, 4 runs (20 atoms, spin-polarised): from 83 s to 2.4 min (both of those: 24 k-points) on 4 vCPUs, summing to 7.4 min.", "PBEsol+U single point (20 atoms, 96 k-points, spin-polarised): 79 s on 16 vCPUs (Intel Xeon).", "PBEsol+U search for the lowest filling of the orbitals, 2 runs (20 atoms, 8 k-points, spin-polarised, light settings): 53 to 65 s each on 4 vCPUs.", "PBEsol+U single point with band energies, 2 runs (20 atoms, 96 k-points, spin-polarised): 68 s (bands at 4 k-points) and 3.3 min (bands at 57 k-points) on 16 vCPUs (Intel Xeon).", "PBEsol+U DFPT permittivity and Born charges with their ground state, 2 runs (20 atoms, spin-polarised): 6.7 min (24 k-points) and 8.3 min (36 k-points, 384-point k-mesh for the field's response in a reduced basis) on 16 vCPUs (Intel Xeon).", "Together these used 78 vCPU-hours."]}}